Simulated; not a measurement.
{"formula": "Cs2OsCl6", "space_group": "Fm-3m", "property": "magnetic ground state among collinear orders", "method": {"name": "r²SCAN+rVV10", "program": "dft", "known_error": "On insulators without a U in our tests, it told rightly whether a magnet has a net moment or is an antiferromagnet in 124 of 135, missed measured ordered moments by 0.4 μB on average, and gave an order to 9 of 22 that really have none. Its competing phases and elements may have used any of our builds. Put on one zero, their energies agreed within 0.13 meV per atom in nine of ten, but about one magnetic run in fifty ended in another state."}, "notes": ["The moments are spins alone, and a site's is that within a sphere whose radius is about 0.4 of its atom's shortest bond. That holds only a third to three quarters of a 4d or 5d ion's spin.", "The values with spin–orbit coupling rest on a further run, with no atom moved and the spins started along c. All the others leave it out.", "The ground state's two gaps alone don't show whether spin–orbit coupling has inverted the bands.", "Without a U, the gap in r²SCAN+rVV10 of a compound with moments on an open d shell can be several times too narrow.", "With spin–orbit coupling a gap in r²SCAN+rVV10 is usually too narrow, unless the bands are inverted, so it needn't be nearer the real one than the gap without.", "The magnetic orders were compared without spin–orbit coupling, which is strong on Os, and can change which is lowest."], "caution": "Some of these results are doubtful; see the notes after them.", "structure": {"cell": {"a": 10.124}, "sites": [["Cs", "8c", 0.25, 0.25, 0.25], ["Os", "4a", 0, 0, 0], ["Cl", "24e", 0.2317, 0, 0]], "relaxed_in": "r²SCAN+rVV10", "starting_structure": "a calculated one, made by putting other elements into a structure from the Materials Project or the Crystallography Open Database and relaxing it with the learned potential PET-OMat"}, "values": {"magnetic_order": "ferromagnetic", "kind_of_order_is_decided_in_this_method": false, "net_moment_μB_per_formula_unit": 2.0, "magnetisation_T": 0.09, "site_moments_μB": {"Os": 1.21, "Cl": 0.05}, "with_spin_orbit": {"sizes_of_spin_moments_μB": {"Os": 1.12}, "net_spin_moment_μB_per_formula_unit": 1.87}, "without_it_on_the_same_k_points": {"sizes_of_spin_moments_μB": {"Os": 1.21}, "net_spin_moment_μB_per_formula_unit": 2.0}, "list_of_orders_from_another_structure_or_filling": [{"order": "spins opposed in half of the Os–Os pairs at 7.16 Å", "energy_meV_per_magnetic_atom": -105}, {"order": "spins opposed in 2/3 of the Os–Os pairs at 7.16 Å", "energy_meV_per_magnetic_atom": -104}, {"order": "parallel spins", "energy_meV_per_magnetic_atom": 0}]}, "ground_state": {"method": "r²SCAN+rVV10", "program": "dft", "energy_above_hull_meV_per_atom": 0}, "notes_on_the_results": {"notes": ["Opposed spins lay about as low or lower in the rougher runs, and that order may not have been relaxed in the structure by which parallel spins then gained, so the kind of order isn't decided.", "By their coarse meshes of k-points, the list's energies can be several meV off.", "The runs in the list of orders had another structure, spin state or filling of the orbitals than the ground state, so their energies don't measure the coupling of its spins.", "This is the lowest state found from 12 collinear starts. The list's distances and energies, per Os, are from rougher runs with fewer k-points, on one structure close to the final one. With the two compared states relaxed and with the full k-points, the best other state (spins opposed in 7/12 of the pairs at 7.16 Å) lies 1.1 meV per Os higher. In the list, the state at 0 is a metal.", "Parallel spins gain 104 meV per Os on leaving the crystal's symmetry, under which the electrons share a degenerate level's orbitals equally. That comes from filling some of those orbitals rather than others, together with the distortion, and mostly from the filling if the atoms hardly move.", "A distortion to a lower symmetry strains the crystal by up to 0.2%, which is averaged out in the structure that is given.", "By the formula's charges, its Os has four 5d electrons, and in an octahedron spin–orbit coupling usually leaves such an ion with no moment (J = 0). So the real crystal may well have no moments on Os, and no order of them. In our tests K₂OsBr₆ and Ba₂YIrO₆ kept their moments even with the coupling, though both are really non-magnetic (Warzanowski et al., doi:10.1103/PhysRevB.108.125120, 2023; and Hammerath et al., arXiv:1707.06027, 2017)."]}}